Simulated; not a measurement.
{"formula": "NpTi2O6", "space_group": "C2/m", "property": "orbital make-up of the electronic states", "method": {"name": "r²SCAN+U (U = 1 eV on Np and 1.4 eV on Ti), with Löwdin's projections of the states", "program": "dft", "known_error": "We haven't tested it with a U on an f shell, and without a U another choice of orbitals often changes a share by 10 to 60% of itself, and typically moves a centre by 0.1 eV, or by 0.3 for an early metal's d and 0.7 for a metal's p."}, "notes": ["The DFT code projects the states on free atoms' orbitals, made orthogonal by Löwdin's method, and our own script averages over energy, so counts and shares are approximate.", "A shell's centre is the mean energy of the middle 80% of its filled states, over all its element's atoms, and its marks are the means around their 10% and 90% points. Its count includes its share of the bonds, so a formally empty shell has one too.", "What a shell has below the lowest energy that is counted, as in the 2s bands of N, O and F, is left out, so its count can be short.", "Energies are from the valence-band top, and states are counted down to −12 eV. A shell may have gaps between its marks, so its centre is a mean and needn't be a level. Weight in a distant band can pull a mark far out, and the centre too.", "The U lowers the filled states of the shell that it acts on and raises the empty ones, so these figures depend on its size.", "In reality the 5f states of Np are much changed by spin–orbit coupling and by correlation, which are left out, so their figures are only a rough guide.", "The shares of the highest filled and the lowest empty state are means over any states that are degenerate with them. Those within 0.3 eV can differ, since a flatter band nearby can outweigh that state.", "The rest of the states lies in shells that aren't named, such as most elements' outer s, or in no orbital, as between the atoms. Most metals' empty p shells aren't projected on, so their neighbours' counts and shares take in part of that weight.", "The d shell of Np is wide enough to take in part of the neighbours' states, so its weight in the filled states can be too high.", "The remaining notes are on the crystal's structure and ground state.", "The ground state's moments on neptunium are the spins alone, without the orbital moments that spin–orbit coupling brings. The real moments on neptunium, and their order, may be quite different, or they may vanish.", "r²SCAN+U can choose the wrong magnetic order, or give one to a crystal that really has none."], "caution": "The crystal's structure or ground state is in some doubt; see the notes after the results.", "structure": {"cell": {"a": 9.856, "b": 3.762, "c": 6.91, "beta": 118.96}, "sites": [["Np", "2a", 0, 0, 0], ["Ti", "4i", 0.1772, 0, 0.6109], ["O", "4i", 0.0224, 0, 0.692], ["O", "4i", 0.2782, 0, 0.403], ["O", "4i", 0.3484, 0, 0.897]], "relaxed_in": "r²SCAN+U (U = 1 eV on Np and 1.4 eV on Ti)", "starting_structure": "a calculated one, made by putting other elements into a structure from the Materials Project or the Crystallography Open Database and relaxing it with the learned potential PET-OMat"}, "values": {"filled_shells": {"Np 6d": {"electrons_per_atom": 1.3, "centre_eV": -4.23, "lower_mark_eV": -5.3, "upper_mark_eV": -2.4}, "Np 5f": {"electrons_per_atom": 3.7, "centre_eV": -0.96, "lower_mark_eV": -3.4, "upper_mark_eV": -0.2}, "Ti 3d": {"electrons_per_atom": 1.9, "centre_eV": -4.27, "lower_mark_eV": -5.4, "upper_mark_eV": -2.5}, "O 2p": {"electrons_per_atom": 4.8, "centre_eV": -3.39, "lower_mark_eV": -5.2, "upper_mark_eV": -1.8}}, "shares_within_0.3_eV_of_the_valence_band_top_percent": {"Np 5f": 77, "O 2p": 18, "Ti 3d": 3, "the rest": 1}, "shares_within_0.3_eV_of_the_conduction_band_bottom_percent": {"Np 5f": 77, "Ti 3d": 18, "O 2p": 3, "the rest": 2}, "shares_of_the_highest_filled_state_percent": {"Np 5f": 71, "O 2p": 23, "Ti 3d": 4, "the rest": 1}, "shares_of_the_lowest_empty_state_percent": {"Np 5f": 88, "Ti 3d": 9, "O 2p": 2, "the rest": 1}, "other_spins_edge_below_the_valence_band_top_eV": 1.42, "other_spins_edge_above_the_conduction_band_bottom_eV": 0.47, "top_and_bottom_have_opposite_spins": false}, "ground_state": {"method": "r²SCAN+U", "program": "dft", "energy_above_hull_meV_per_atom": 0, "magnetic_order": "ferromagnetic", "kind_of_order_is_decided_in_this_method": false}, "notes_on_the_results": {"notes": ["The remaining notes are on the crystal's structure and ground state.", "Learned potentials relaxed some other structures of this formula and put them higher, and DFT didn't calculate them, so one may still be lower.", "The magnetic order is undecided, since the lowest states are too close to rank with confidence.", "The gap depends on the order: in r²SCAN+U and on the same k-points, another state, with opposed spins and no net moment, has a gap that is 0.07 eV wider.", "The electrons with a U may settle in several states, and this is the lowest that a search found in this cell."]}, "run_times": {"this_property": ["r²SCAN+U single point with density of states (9 atoms, 8×8×8 k-mesh, 17×17×17 k-mesh for the density of states, spin-polarised): 67 s on 16 vCPUs (AMD EPYC)."]}}